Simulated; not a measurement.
{"formula": "Pb2UO2(PO4)2", "space_group": "P-1", "property": "phonon spectrum", "method": {"name": "harmonic phonons by finite displacements in r²SCAN", "program": "The DFT code for the forces and phonopy 4.13 for the interpolation, with our own scripts for the force constants and sums", "known_error": "In our tests of r²SCAN on insulators without moments, the highest optical frequency at Γ, without any longitudinal shift, was typically 1.3% from the measured one (91 crystals) and the entropy at 298 K 1.2% (62), with nine in ten within about 6 and 4%, but one soft polar mode was 30% too low."}, "notes": ["The force constants are from frozen waves at 8 distinct wavevectors, on a superlattice that is at least 13 Å across.", "The LO–TO splitting is from Born charges and ε∞ found by perturbation theory with r²SCAN.", "The optical frequencies at Γ are without the shift of the longitudinal modes.", "The sums over the modes are given whether or not the crystal survives to each temperature, and leave out anharmonicity and thermal expansion.", "An instability between the calculated wavevectors could be missed, as could a weak one to a uniform strain.", "The Debye temperature is that of a Debye spectrum with the same mean frequency, and can lie far from the usual one, which rests on the sound waves.", "The dispersion's lines are in the reciprocal axes of the conventional cell, and run from Γ up to the wave that doubles the primitive cell. A point with * is interpolated, which is least sure for the lowest branches, and can make a real mode imaginary. At ζ = 0 the longitudinal modes have their shift for that direction.", "Wavevectors q are in the reciprocal axes of the conventional cell.", "The vibrations are calculated without spin–orbit coupling, which can shift them with such heavy atoms.", "The remaining notes are on the crystal's structure and ground state.", "Where empty 5f levels set the gap, that in r²SCAN can be far narrower than a hybrid functional's, and we haven't tested it against measurement.", "With spin–orbit coupling a gap in r²SCAN is usually too narrow, so it needn't be nearer the real one than the gap without."], "values": {"has_imaginary_modes": false, "highest_frequency_cm-1": 1129, "optical_frequencies_at_gamma_cm-1": [40, 43, 45, 49, 57, 60, 60, 68, 70, 73, 78, 80, 84, 94, 103, 121, 122, 129, 140, 140, 141, 146, 148, 152, 155, 164, 164, 171, 181, 182, 188, 198, 201, 211, 217, 221, 224, 238, 246, 249, 252, 265, 266, 268, 275, 291, 292, 383, 387, 394, 397, 434, 450, 454, 483, 516, 529, 535, 543, 551, 552, 564, 567, 572, 588, 596, 597, 791, 796, 870, 873, 931, 943, 952, 958, 961, 966, 992, 994, 1000, 1016, 1017, 1023, 1043, 1049, 1072, 1077], "highest_longitudinal_frequency_at_gamma_cm-1": 1129, "frequencies_at_zone_boundary_cm-1": {"q = (0, 0, 1/2)": [19, 29, 34, 41, 42, 44, 48, 56, 56, 64, 68, 70, 72, 76, 80, 88, 96, 102, 108, 120, 128, 138, 141, 146, 147, 149, 155, 160, 164, 168, 177, 179, 184, 190, 198, 208, 209, 211, 223, 226, 238, 249, 250, 259, 264, 266, 270, 283, 297, 327, 384, 387, 394, 397, 435, 447, 460, 480, 529, 531, 533, 543, 552, 552, 565, 567, 572, 588, 596, 597, 791, 798, 872, 873, 944, 946, 957, 963, 966, 981, 992, 992, 999, 1015, 1022, 1033, 1046, 1065, 1075, 1090], "q = (0, 1/2, 1/2)": [25, 34, 38, 44, 45, 50, 53, 59, 64, 66, 67, 76, 78, 81, 90, 93, 95, 106, 115, 119, 130, 136, 146, 150, 156, 158, 159, 164, 171, 172, 186, 190, 191, 194, 203, 207, 217, 221, 228, 232, 246, 246, 256, 256, 267, 267, 273, 273, 295, 298, 374, 378, 391, 391, 426, 440, 456, 456, 519, 529, 531, 545, 553, 554, 566, 578, 585, 590, 602, 602, 785, 798, 879, 893, 932, 945, 953, 960, 963, 963, 994, 995, 1007, 1016, 1019, 1030, 1044, 1067, 1101, 1108], "q = (1/2, 0, 1/2)": [28, 33, 34, 47, 48, 53, 56, 57, 65, 67, 71, 78, 80, 83, 84, 96, 99, 108, 111, 112, 122, 128, 135, 137, 139, 149, 151, 157, 172, 174, 181, 186, 192, 195, 196, 207, 217, 226, 229, 229, 241, 242, 259, 264, 267, 267, 274, 288, 307, 312, 381, 389, 393, 397, 439, 444, 454, 461, 521, 526, 527, 541, 553, 556, 565, 568, 582, 587, 602, 602, 792, 797, 871, 871, 928, 937, 953, 962, 963, 964, 980, 990, 1006, 1018, 1034, 1045, 1058, 1062, 1071, 1121], "q = (0, 1/2, 0)": [30, 36, 41, 43, 44, 53, 57, 59, 63, 64, 71, 73, 76, 82, 86, 94, 97, 102, 120, 124, 128, 133, 142, 147, 156, 159, 164, 170, 174, 175, 176, 185, 193, 196, 198, 204, 222, 226, 229, 239, 241, 250, 251, 255, 267, 268, 269, 273, 291, 296, 372, 381, 391, 392, 426, 440, 451, 461, 519, 522, 536, 544, 552, 555, 567, 579, 585, 590, 602, 602, 788, 793, 879, 895, 937, 944, 952, 957, 962, 966, 993, 999, 999, 1015, 1023, 1027, 1044, 1071, 1101, 1105], "q = (1/2, 0, 0)": [30, 37, 41, 42, 48, 53, 55, 58, 62, 66, 70, 72, 79, 82, 83, 98, 107, 111, 111, 113, 119, 127, 129, 136, 144, 148, 160, 163, 166, 172, 180, 188, 189, 196, 199, 201, 218, 219, 228, 234, 240, 243, 261, 262, 270, 274, 285, 287, 294, 304, 383, 387, 395, 397, 441, 441, 455, 462, 518, 527, 529, 540, 553, 556, 564, 568, 582, 587, 598, 609, 794, 796, 871, 871, 928, 937, 954, 960, 962, 964, 977, 989, 1006, 1019, 1035, 1036, 1049, 1064, 1089, 1118], "q = (1/2, 1/2, 1/2)": [30, 39, 40, 46, 50, 54, 58, 58, 68, 68, 74, 78, 82, 88, 92, 99, 106, 109, 113, 120, 128, 133, 136, 139, 150, 156, 156, 169, 176, 177, 178, 181, 195, 207, 210, 219, 223, 227, 231, 239, 241, 260, 261, 264, 269, 271, 276, 282, 298, 316, 372, 379, 392, 394, 416, 429, 445, 446, 522, 525, 526, 540, 556, 558, 564, 570, 582, 601, 605, 605, 786, 787, 880, 894, 928, 938, 954, 960, 963, 964, 977, 985, 997, 1016, 1030, 1062, 1065, 1084, 1085, 1108], "q = (1/2, 1/2, 0)": [32, 37, 43, 43, 51, 54, 57, 61, 64, 74, 76, 79, 82, 83, 95, 100, 105, 108, 111, 115, 130, 134, 138, 141, 155, 156, 158, 162, 170, 176, 180, 188, 201, 203, 208, 213, 223, 225, 232, 243, 244, 258, 262, 263, 271, 273, 278, 279, 302, 305, 372, 379, 394, 394, 415, 430, 445, 446, 522, 522, 531, 539, 557, 557, 564, 570, 582, 601, 604, 608, 786, 786, 881, 890, 928, 937, 954, 960, 963, 964, 980, 984, 996, 1016, 1031, 1051, 1067, 1079, 1096, 1108]}, "dispersion_cm-1": {"(ζ, 0, 0)": {"ζ = 0": [0, 0, 0, 40, 43, 45, 49, 58, 60, 62, 69, 70, 73, 78, 81, 84, 94, 103, 121, 122, 129, 140, 141, 141, 147, 148, 152, 156, 164, 165, 172, 182, 188, 193, 201, 201, 216, 217, 224, 225, 239, 246, 249, 262, 266, 268, 275, 291, 291, 323, 383, 387, 394, 397, 434, 450, 454, 484, 516, 529, 535, 543, 551, 554, 565, 572, 575, 588, 596, 609, 796, 797, 870, 873, 932, 943, 952, 958, 962, 966, 994, 996, 1000, 1017, 1018, 1043, 1044, 1067, 1077, 1112], "ζ = 1/4*": [19, 27, 38, 42, 46, 48, 52, 57, 65, 67, 71, 75, 79, 80, 81, 92, 94, 106, 111, 116, 127, 130, 133, 139, 144, 147, 157, 161, 167, 174, 176, 181, 189, 191, 202, 208, 212, 220, 227, 231, 237, 246, 255, 263, 268, 270, 275, 290, 294, 316, 383, 388, 394, 397, 437, 445, 455, 474, 517, 527, 533, 542, 552, 554, 566, 567, 580, 587, 597, 609, 795, 797, 870, 872, 930, 940, 953, 959, 962, 965, 982, 992, 1006, 1020, 1024, 1041, 1047, 1065, 1083, 1115], "ζ = 1/2": [30, 37, 41, 42, 48, 53, 55, 58, 62, 66, 70, 72, 79, 82, 83, 98, 107, 111, 111, 113, 119, 127, 129, 136, 144, 148, 160, 163, 166, 172, 180, 188, 189, 196, 199, 201, 218, 219, 228, 234, 240, 243, 261, 262, 270, 274, 285, 287, 294, 304, 383, 387, 395, 397, 441, 441, 455, 462, 518, 527, 529, 540, 553, 556, 564, 568, 582, 587, 598, 609, 794, 796, 871, 871, 928, 937, 954, 960, 962, 964, 977, 989, 1006, 1019, 1035, 1036, 1049, 1064, 1089, 1118]}, "(0, ζ, 0)": {"ζ = 0": [0, 0, 0, 40, 44, 45, 49, 58, 60, 62, 70, 73, 73, 78, 84, 84, 94, 103, 121, 128, 129, 140, 141, 141, 148, 152, 155, 163, 164, 170, 179, 182, 188, 191, 201, 206, 211, 217, 222, 224, 243, 246, 249, 253, 265, 266, 270, 275, 291, 297, 385, 387, 394, 397, 434, 450, 454, 483, 518, 529, 535, 543, 551, 554, 566, 572, 576, 588, 596, 597, 792, 796, 873, 885, 940, 943, 953, 958, 961, 966, 994, 995, 1000, 1017, 1022, 1043, 1048, 1060, 1077, 1107], "ζ = 1/4*": [17, 21, 37, 40, 46, 49, 55, 56, 62, 66, 68, 71, 75, 80, 86, 88, 97, 103, 122, 124, 127, 140, 143, 146, 154, 156, 163, 163, 170, 171, 178, 181, 192, 194, 198, 205, 218, 221, 225, 231, 241, 246, 249, 254, 266, 267, 270, 274, 291, 297, 378, 385, 392, 394, 430, 446, 452, 471, 518, 525, 536, 543, 552, 555, 566, 576, 584, 587, 599, 600, 789, 795, 876, 891, 938, 944, 952, 958, 962, 966, 993, 997, 1000, 1016, 1022, 1035, 1045, 1065, 1091, 1107], "ζ = 1/2": [30, 36, 41, 43, 44, 53, 57, 59, 63, 64, 71, 73, 76, 82, 86, 94, 97, 102, 120, 124, 128, 133, 142, 147, 156, 159, 164, 170, 174, 175, 176, 185, 193, 196, 198, 204, 222, 226, 229, 239, 241, 250, 251, 255, 267, 268, 269, 273, 291, 296, 372, 381, 391, 392, 426, 440, 451, 461, 519, 522, 536, 544, 552, 555, 567, 579, 585, 590, 602, 602, 788, 793, 879, 895, 937, 944, 952, 957, 962, 966, 993, 999, 999, 1015, 1023, 1027, 1044, 1071, 1101, 1105]}, "(0, 0, ζ)": {"ζ = 0": [0, 0, 0, 40, 43, 45, 49, 58, 60, 61, 69, 70, 73, 79, 84, 86, 94, 103, 121, 123, 129, 140, 141, 144, 148, 148, 152, 159, 164, 167, 174, 182, 182, 188, 200, 201, 211, 217, 221, 224, 246, 248, 249, 258, 266, 266, 274, 275, 291, 332, 384, 387, 394, 397, 434, 450, 454, 483, 529, 529, 535, 543, 551, 552, 565, 567, 572, 588, 596, 597, 792, 796, 873, 873, 943, 946, 958, 961, 966, 980, 993, 994, 1000, 1017, 1020, 1035, 1043, 1064, 1077, 1089], "ζ = 1/4*": [12, 17, 25, 39, 44, 45, 49, 52, 60, 65, 67, 71, 74, 78, 82, 86, 95, 103, 115, 121, 129, 136, 142, 145, 148, 149, 155, 160, 164, 167, 175, 181, 183, 189, 200, 203, 210, 216, 222, 225, 242, 249, 249, 259, 265, 266, 271, 281, 293, 330, 384, 387, 394, 397, 435, 448, 457, 482, 529, 530, 535, 543, 551, 552, 565, 567, 572, 588, 596, 597, 791, 797, 872, 873, 943, 946, 957, 963, 966, 981, 991, 995, 999, 1016, 1021, 1034, 1045, 1065, 1076, 1090], "ζ = 1/2": [19, 29, 34, 41, 42, 44, 48, 56, 56, 64, 68, 70, 72, 76, 80, 88, 96, 102, 108, 120, 128, 138, 141, 146, 147, 149, 155, 160, 164, 168, 177, 179, 184, 190, 198, 208, 209, 211, 223, 226, 238, 249, 250, 259, 264, 266, 270, 283, 297, 327, 384, 387, 394, 397, 435, 447, 460, 480, 529, 531, 533, 543, 552, 552, 565, 567, 572, 588, 596, 597, 791, 798, 872, 873, 944, 946, 957, 963, 966, 981, 992, 992, 999, 1015, 1022, 1033, 1046, 1065, 1075, 1090]}}, "density_of_states": {"bin_width_cm-1": 100, "percent_of_modes": [18, 20, 16, 6, 4, 12, 2, 2, 2, 10, 7, 1]}, "mean_frequency_cm-1": 413, "mean_frequency_by_element_cm-1": {"Pb": 74, "U": 147, "P": 630, "O": 465}, "debye_temperature_of_the_mean_frequency_K": 793, "widest_gap_cm-1": 174, "branch_groups": [{"branches": 50, "range_cm-1": [0, 339], "kinetic_energy_percent": {"O": 57, "Pb": 24, "U": 11}}, {"branches": 4, "range_cm-1": [371, 398], "kinetic_energy_percent": {"O": 98}}, {"branches": 4, "range_cm-1": [415, 484], "kinetic_energy_percent": {"O": 98}}, {"branches": 12, "range_cm-1": [516, 611], "kinetic_energy_percent": {"O": 74, "P": 25}}, {"branches": 2, "range_cm-1": [785, 800], "kinetic_energy_percent": {"O": 97}}, {"branches": 2, "range_cm-1": [869, 896], "kinetic_energy_percent": {"O": 87, "U": 12}}, {"branches": 9, "range_cm-1": [927, 1007], "kinetic_energy_percent": {"O": 77, "P": 23}}, {"branches": 7, "range_cm-1": [1013, 1129], "kinetic_energy_percent": {"O": 59, "P": 41}}], "zero_point_energy_meV_per_atom": 76.9, "vibrational_free_energy_meV_per_atom": {"50 K": 76, "100 K": 73, "200 K": 60, "298 K": 40, "600 K": -56, "1000 K": -236}, "vibrational_entropy_J_per_K_mol_atoms": {"50 K": 3.3, "100 K": 8.3, "200 K": 16.6, "298 K": 23.1, "600 K": 37.1, "1000 K": 48.9}, "isochoric_heat_capacity_J_per_K_mol_atoms": {"50 K": 5.0, "100 K": 9.5, "200 K": 14.6, "298 K": 17.7, "600 K": 22.2, "1000 K": 23.8}, "isochoric_specific_heat_at_298_K_J_per_g_K": 0.304, "mean_on_site_force_constant_N_per_m": {"Pb": 99, "U": 737, "P": 964, "O": 298}, "rms_displacement_along_one_axis_at_298_K_Å": {"Pb": 0.117, "U": 0.085, "P": 0.088, "O": 0.121}, "rms_displacement_along_one_axis_at_0_K_Å": {"Pb": 0.038, "U": 0.03, "P": 0.042, "O": 0.064}, "rms_displacement_by_axis_at_298_K_Å": {"Pb": {"a": 0.113, "b": 0.116, "c": 0.122}, "U": {"a": 0.073, "b": 0.095, "c": 0.084}, "P": {"a": 0.079, "b": 0.094, "c": 0.09}, "O": {"a": 0.112, "b": 0.124, "c": 0.126}}}, "structure": {"cell": {"a": 6.682, "b": 6.873, "c": 10.485, "alpha": 86.09, "beta": 78.15, "gamma": 81.61}, "sites": [["Pb", "2i", 0.233, 0.45, 0.2274], ["Pb", "2i", 0.2259, 0.7993, 0.548], ["U", "2i", 0.3856, 0.1164, 0.8395], ["P", "2i", 0.1329, 0.9663, 0.1823], ["P", "2i", 0.2208, 0.3165, 0.5501], ["O", "2i", 0.0345, 0.1399, 0.851], ["O", "2i", 0.0436, 0.1601, 0.2475], ["O", "2i", 0.0923, 0.1637, 0.5205], ["O", "2i", 0.0876, 0.4829, 0.6329], ["O", "2i", 0.2651, 0.8273, 0.2659], ["O", "2i", 0.2993, 0.0046, 0.0587], ["O", "2i", 0.3371, 0.413, 0.425], ["O", "2i", 0.3569, 0.3631, 0.8921], ["O", "2i", 0.3811, 0.2048, 0.6258], ["O", "2i", 0.4272, 0.8662, 0.7881]], "relaxed_in": "r²SCAN", "starting_structure": "a measured one from the Crystallography Open Database"}, "ground_state": {"method": "r²SCAN", "program": "dft", "energy_above_hull_meV_per_atom": 0, "magnetic_order": "none"}, "notes_on_the_results": {"notes": ["The zone's boundary is listed only where a wave doubles the cell. The softest mode there has 62% of its kinetic energy on Pb, 17% on O and 14% on U, and moves the atoms mostly along b."]}, "run_times": {"this_property": ["r²SCAN single point, 415 runs: from 15 s (30 atoms, 64 k-points) to 2.9 min (60 atoms, 32 k-points) on 16 vCPUs, summing to 5.7 h.", "r²SCAN DFPT permittivity and Born charges with their ground state (30 atoms, 32 k-points, 32-point k-mesh for the field's response in a reduced basis): 5.7 min on 16 vCPUs (AMD EPYC).", "phonopy, phonon spectrum and thermal properties from given force constants (30 atoms): 13 s on 4 vCPUs (AMD EPYC).", "phonopy, phonon density of states from given force constants (30 atoms): 6 s on 4 vCPUs (AMD EPYC).", "phonopy, phonon dispersion from given force constants (30 atoms): 2 s on 4 vCPUs (AMD EPYC).", "Together these used 93 vCPU-hours."]}}